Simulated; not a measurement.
{"formula": "CaIn2Bi2", "space_group": "I4/mmm", "property": "electric field gradients and quadrupole couplings", "method": {"name": "r²SCAN+rVV10", "program": "dft", "known_error": "In our tests on 74 crystals, 83 quadrupole couplings of various elements lay typically 10% from the measured ones, and within 25% four times in five, though small ones can be far off."}, "notes": ["The gradients are for atoms at rest. Vzz is the tensor's principal value of largest size. A coupling is the size of eQVzz/h, for the isotope's tabulated quadrupole moment Q (Stone, IAEA, INDC(NDS)-0833, 2021, and for Bi arXiv:2503.19488). The gradients are calculated with harder PAW data than usual, which can change the gradients at elements other than Bi by about a tenth.", "Spin–orbit coupling is left out, which can move the gradients at and beside In and Bi. In our tests it moved some heavy elements' by next to nothing, and Bi's in Bi₂Se₃ by over half."], "caution": "Some of these results are doubtful; see the notes after them.", "structure": {"cell": {"a": 4.281, "c": 16.826}, "sites": [["Ca", "2a", 0, 0, 0], ["In", "4d", 0, 0.5, 0.25], ["Bi", "4e", 0, 0, 0.409]], "relaxed_in": "r²SCAN+rVV10", "starting_structure": "a calculated one from the Alexandria database"}, "values": {"sites": {"Ca": {"Vzz_1e21_V_per_m2": 1.88, "asymmetry": 0.0, "isotope": "43Ca", "quadrupole_coupling_size_MHz": 1.85, "highest_NQR_line_MHz": 0.397}, "In": {"Vzz_1e21_V_per_m2": 13.5, "asymmetry": 0.0, "isotope": "115In", "quadrupole_coupling_size_MHz": 251, "highest_NQR_line_MHz": 41.9}, "Bi": {"Vzz_1e21_V_per_m2": 52.3, "asymmetry": 0.0, "Vzz_axis": "along c (towards a neighbouring Bi)", "isotope": "209Bi", "quadrupole_coupling_size_MHz": 534, "highest_NQR_line_MHz": 89.0}}}, "ground_state": {"method": "r²SCAN+rVV10", "program": "dft", "energy_above_hull_meV_per_atom": 134, "magnetic_order": "none"}, "notes_on_the_results": {"notes": ["By Löwdin's projections, Bi's p orbital along the axis of Vzz holds 0.94 electrons, and the two across it 1.27 each on average. These counts move charge from anions to cations, so they compare only between sites with like neighbours, and to about 0.03 electron. In our tests such counts followed large changes of a gradient, but not always those of about 10%.", "At Ca and In, a coarser mesh of k-points may change the gradient by up to a quarter, or by 0.04 × 10²¹ V/m² where it is small.", "The remaining notes are on the crystal's structure and ground state.", "Another structure of this formula, one built by analogy with a form of CaIn₂P₂, in space group P6_3/mmc, lies 131 meV per atom below the crystal."]}, "run_times": {"this_property": ["r²SCAN+rVV10 single point with electric field gradients (5 atoms, 2,700 k-points, 800 eV cutoff): 13 s on 16 vCPUs (AMD EPYC).", "r²SCAN+rVV10 single point with electric field gradients (5 atoms, 1,600 k-points, 800 eV cutoff): 33 s on 4 vCPUs (AMD EPYC).", "r²SCAN+rVV10 single point (5 atoms, 576 k-points): 7 s on 4 vCPUs (AMD EPYC).", "Together these used 6.1 vCPU-minutes."]}}